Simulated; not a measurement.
{"formula": "ZnSb", "space_group": "Pbca", "property": "the elastic constants, and the bulk, shear and Young's moduli", "method": {"name": "small strains, starting from the crystal as relaxed in vdW-DF-cx", "program": "VASP 6.6.1", "run_in": "vdW-DF-cx", "as_run": ["VASP strained the relaxed crystal, in vdW-DF-cx."], "in_general": "The cell is strained slightly along each independent direction, its atoms are relaxed, and the elastic constants are read from the stresses, in the ground state's own method and magnetic order. The moduli are Hill's means for a dense polycrystal at 0 K. They say how a perfect crystal gives at first, and nothing of when it yields or breaks. Our DFT code, VASP or ABINIT gives the forces and stresses, and our own scripts fit the constants to them. Outside our DFT code they also relax the atoms, and they correct VASP's stress for its cutoff."}, "notes": ["VASP strained the relaxed crystal, in vdW-DF-cx."], "values": {"bulk_modulus_in_GPa": 55, "shear_modulus_in_GPa": 31, "Young's_modulus_in_GPa": 77}, "structure": {"cell": {"a": 6.184, "b": 7.695, "c": 8.063}, "sites": [["Zn", "8c", 0.0424, 0.1064, 0.1274], ["Sb", "8c", 0.1432, 0.5846, 0.89]], "relaxed_in": "vdW-DF-cx", "starting_structure": "a measured one from the Crystallography Open Database"}, "notes_on_the_results": {"notes": ["Elastic constants in GPa (atoms relaxed under strains of about 1%, x along a and y in the plane of a and b): C₁₁ = 93.5, C₁₂ = 34.5, C₁₃ = 35.3, C₂₂ = 105, C₂₃ = 32.6, C₃₃ = 96.1, C₄₄ = 18.8, C₅₅ = 42.3, C₆₆ = 33.1.", "A polycrystal, by Hill's mean: bulk modulus 55.4 GPa, shear modulus 30.5 GPa, Young's modulus 77.4 GPa, Poisson's ratio 0.27."]}, "run_times": {"this_calculation": ["The learned potential PET-OMat, finite-difference Hessian to precondition DFT's relaxation, 6 runs (16 atoms): 9 to 11 s each on 4 vCPUs (Intel Xeon), summing to 60 s.", "VASP, vdW-DF-cx relaxation in a fixed cell for the elastic constants, 6 runs (16 atoms, 560 k-points): from 37 min (3 steps) to 72 min (5 steps) on 32 vCPUs, summing to 5.0 h.", "Together these used 161 vCPU-hours."]}}